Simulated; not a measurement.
{"formula": "HfZrCoSi2", "space_group": "C2/m", "property": "plasma frequency and Fermi velocity", "method": {"name": "r²SCAN", "program": "The DFT code and BoltzTraP2 26.3.1", "known_error": "In our tests on 28 metals, its plasma frequencies missed the measured ones by 13% in the median and were mostly too high, most of all in the magnets Fe and FeSn, at 1.7 and 2.6 times the measured."}, "notes": ["BoltzTraP2 interpolated the bands from 1363 irreducible k-points. The sums over the Fermi surface are at 300 K, without spin–orbit coupling. The plasma frequency is Drude's, unscreened. All electrons are taken to have one mean free path λ, which isn't calculated. Correlations that make electrons heavier are left out.", "These are the figures of the magnetic order that is given, and can change much with that order.", "The remaining notes are on the crystal's structure and ground state.", "r²SCAN can give a metal moments that are too large, or that the real one lacks, and can choose the wrong order."], "structure": {"cell": {"a": 9.787, "b": 3.893, "c": 9.379, "beta": 118.4}, "sites": [["Hf", "4i", 0.0004, 0, 0.1734], ["Zr", "4i", 0.1872, 0, 0.6005], ["Co", "4i", 0.2744, 0, 0.1258], ["Si", "4i", 0.3563, 0, 0.9304], ["Si", "4i", 0.488, 0, 0.6247]], "relaxed_in": "r²SCAN", "starting_structure": "a calculated one from the Open Quantum Materials Database"}, "values": {"plasma_frequency_eV": 1.49, "rms_fermi_velocity_1e5_m_per_s": 2.06, "resistivity_times_mean_free_path_1e-16_ohm_m2": 50.4, "lowest_plasma_frequency_eV": 1.29, "highest_plasma_frequency_eV": 1.78, "resistivity_times_mean_free_path_along_best_axis_1e-16_ohm_m2": 39.1, "resistivity_times_mean_free_path_along_worst_axis_1e-16_ohm_m2": 62.6}, "ground_state": {"method": "r²SCAN", "program": "dft", "energy_above_hull_meV_per_atom": 0, "magnetic_order": "antiferromagnetic"}, "notes_on_the_results": {"notes": ["The plasma frequency is 1.78 eV along a, 1.36 along b and 1.29 normal to the ab plane, with a root mean square of 1.49. On their own k-mesh, these sums have 0.32 states per eV and atom at the Fermi level.", "The resistivity times λ is 39.1 × 10⁻¹⁶ Ω m² at 2° from a, 55.7 along b and 62.6 at 2° from the normal to the ab plane, with a harmonic mean of 50.4."]}, "run_times": {"this_property": ["r²SCAN single point with band energies, 10 runs (20 atoms, 270 k-points, spin-polarised): from 68 s (bands at 72 k-points) to 2.6 min (bands at 320 k-points) on 16 vCPUs (AMD EPYC), summing to 21 min.", "BoltzTraP2, band interpolation and Boltzmann transport, 4 runs (20 atoms, 16 bands): from 6 s (72 irreducible k-points) to 20 s (1,363 irreducible k-points) on 4 vCPUs (AMD EPYC), summing to 43 s.", "Together these used 5.6 vCPU-hours."]}}